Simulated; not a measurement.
{"formula": "Li4CrPo3O12", "space_group": "P2", "property": "electric field gradients and quadrupole couplings", "method": {"name": "r²SCAN", "program": "dft", "known_error": "In our tests on 74 crystals, none a known magnet or with a U, 83 quadrupole couplings lay typically 10% from the measured ones, but small ones can be far off, and in four salts with nearly degenerate d orbitals Fe's Mössbauer splittings were mostly 1.6 to 3 times too large."}, "notes": ["The gradients are for atoms at rest. Vzz is the tensor's principal value of largest size. A coupling is the size of eQVzz/h, for the isotope's tabulated quadrupole moment Q (Stone, IAEA, INDC(NDS)-0833, 2021). A site's number counts its element's sites in the structure's order.", "Spin–orbit coupling is left out, which can move the gradients at and beside Po. In our tests it moved some heavy elements' by next to nothing, and Bi's in Bi₂Se₃ by over half.", "We haven't compared a gradient at Po1, Po2 and Po3 with measurement, so the known error doesn't cover it.", "The gradients are those of the magnetic state, whose order, uneven filling of the orbitals or slight distortion can give a site a gradient or an asymmetry that the structure's symmetry forbids. Where it makes a site's atoms differ, the largest is given. An NQR line leaves out the hyperfine field of that order, which would split it.", "The remaining notes are on the crystal's structure and ground state.", "Nearly all the compounds of Po from which the hull is built are copies of like elements' compounds, so a missing competing phase is likelier than usual.", "r²SCAN can choose the wrong magnetic order, or give one to a crystal that really has none."], "caution": "Some of these results are doubtful; see the notes after them.", "structure": {"cell": {"a": 4.99, "b": 8.959, "c": 5.297, "beta": 93.68}, "sites": [["Li", "1a", 0, 0, 0], ["Li", "1b", 0, 0.3991, 0.5], ["Li", "1c", 0.5, 0.8175, 0], ["Li", "1d", 0.5, 0.4999, 0.5], ["Cr", "1a", 0, 0.5871, 0], ["Po", "1b", 0, 0.761, 0.5], ["Po", "1c", 0.5, 0.3016, 0], ["Po", "1d", 0.5, 0.0856, 0.5], ["O", "2e", 0.2029, 0.7465, 0.1728], ["O", "2e", 0.2046, 0.5909, 0.6977], ["O", "2e", 0.2346, 0.918, 0.686], ["O", "2e", 0.2404, 0.4532, 0.1604], ["O", "2e", 0.2731, 0.1332, 0.1454], ["O", "2e", 0.2906, 0.2801, 0.6595]], "relaxed_in": "r²SCAN", "starting_structure": "a guess, made by putting other elements into another crystal's structure, with its cell estimated from like compounds, by learned potentials and a fit to DFT's volumes"}, "values": {"sites": {"Li1": {"Vzz_1e21_V_per_m2": 0.081, "asymmetry": 0.24, "Vzz_axis": "along c", "isotope": "7Li", "quadrupole_coupling_size_MHz": 0.078, "highest_NQR_line_MHz": 0.04}, "Li2": {"Vzz_1e21_V_per_m2": 0.13, "asymmetry": 0.97, "Vzz_axis": "at 81° to its shortest bond (to O)", "isotope": "7Li", "quadrupole_coupling_size_MHz": 0.126, "highest_NQR_line_MHz": 0.072}, "Li3": {"Vzz_1e21_V_per_m2": -0.22, "asymmetry": 0.76, "Vzz_axis": "at 20° to its shortest bond (to O)", "isotope": "7Li", "quadrupole_coupling_size_MHz": 0.216, "highest_NQR_line_MHz": 0.118}, "Li4": {"Vzz_1e21_V_per_m2": -0.132, "asymmetry": 0.61, "Vzz_axis": "at 25° to its shortest bond (to O)", "isotope": "7Li", "quadrupole_coupling_size_MHz": 0.127, "highest_NQR_line_MHz": 0.068}, "Cr": {"Vzz_1e21_V_per_m2": -8.1, "asymmetry": 0.07, "isotope": "53Cr", "quadrupole_coupling_size_MHz": 29.4, "highest_NQR_line_MHz": 14.7}, "Po1": {"Vzz_1e21_V_per_m2": 12.1, "asymmetry": 0.33}, "Po2": {"Vzz_1e21_V_per_m2": -12.4, "asymmetry": 0.29}, "Po3": {"Vzz_1e21_V_per_m2": 17.4, "asymmetry": 0.98}, "O1": {"Vzz_1e21_V_per_m2": 9.99, "asymmetry": 0.73, "isotope": "17O", "quadrupole_coupling_size_MHz": 6.18, "highest_NQR_line_MHz": 1.71}, "O2": {"Vzz_1e21_V_per_m2": 9.64, "asymmetry": 0.76, "isotope": "17O", "quadrupole_coupling_size_MHz": 5.97, "highest_NQR_line_MHz": 1.64}, "O3": {"Vzz_1e21_V_per_m2": 11.8, "asymmetry": 0.37, "isotope": "17O", "quadrupole_coupling_size_MHz": 7.33, "highest_NQR_line_MHz": 2.14}, "O4": {"Vzz_1e21_V_per_m2": 10.7, "asymmetry": 0.27, "isotope": "17O", "quadrupole_coupling_size_MHz": 6.62, "highest_NQR_line_MHz": 1.96}, "O5": {"Vzz_1e21_V_per_m2": 11.0, "asymmetry": 0.58, "isotope": "17O", "quadrupole_coupling_size_MHz": 6.82, "highest_NQR_line_MHz": 1.93}, "O6": {"Vzz_1e21_V_per_m2": 12.8, "asymmetry": 0.61, "isotope": "17O", "quadrupole_coupling_size_MHz": 7.89, "highest_NQR_line_MHz": 2.23}}}, "ground_state": {"method": "r²SCAN", "program": "dft", "energy_above_hull_meV_per_atom": 152, "magnetic_order": "antiferromagnetic"}, "notes_on_the_results": {"notes": ["Where the asymmetry is near 1, Vzz's sign and axis say little.", "The remaining notes are on the crystal's structure and ground state.", "The ground state's band edges weren't searched for again with spin–orbit coupling, so its gap with that may be too wide.", "Without a U, the gap in r²SCAN of a compound with moments on an open d shell can be several times too narrow."]}, "run_times": {"this_property": ["r²SCAN single point with electric field gradients (40 atoms, 90 k-points, spin-polarised): 2.8 min on 16 vCPUs (Intel Xeon)."]}}